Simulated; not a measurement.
{"title": "Selective deposition: HfCl₄ [hafnium tetrachloride] on a layer of the inhibitor MeSO₃H [methanesulfonic acid] on bare Cu(111)", "layer": {"each_molecule_binds_by": "MeSO₃H → CH₃SO₃* + ½ H₂", "molecules_in_the_full_cell": 8, "molecules_per_nm2": 5.4, "note": "The layer is taken as given here, whether or not it would form and last at a process's temperature."}, "notation": "A star marks what is bound to the surface, and an inhibitor's group is written as its formula in square brackets.", "series": [{"series": "Selective deposition: HfCl₄ [hafnium tetrachloride] on a layer of MeSO₃H [methanesulfonic acid] on each surface", "what_changes": "the surface"}, {"series": "Selective deposition: each precursor on a layer of MeSO₃H [methanesulfonic acid] on bare Cu(111)", "what_changes": "the precursor"}, {"series": "Selective deposition: HfCl₄ [hafnium tetrachloride] on a layer of each inhibitor on bare Cu(111)", "what_changes": "the inhibitor"}], "method": {"slab": "The slab was cut from the bulk crystal, with 4 atomic layers. The lowest 2 are held at the bulk's places. Its pattern was then repeated in a wider cell. Learned potentials proposed the layer's packing. For this record DFT relaxed all but the 54 held atoms of the slab's 172 (Cu₁₀₈C₈H₂₄S₈O₂₄), in a periodic cell of 13.08 by 13.08 Å at 120° (1.48 nm²) that is 30 Å high. Those atoms and that height are the full layer's.", "dft": "Plane-wave PAW DFT, with a cutoff of 540 eV (around which the plane waves fade out), a 2×2 mesh of k-points shifted from Γ by 0.5 and 0.5 of a step, Gaussian smearing of 0.2 eV and a dipole correction. Each gas is one molecule in a box, at the same cutoff. Structures were converged on r²SCAN+rVV10's own forces, to 0.05 eV/Å, or at worst 0.1, unless a doubt says otherwise, by our optimiser, in which a learned potential only chooses the next point. Each energy is then a single point with a search for lower electronic states, magnetic ones included. The values in optB88-vdW and rev-vdW-DF2 are such single points on r²SCAN+rVV10's structures, and not those methods' own minima or saddles.", "search": "The structures were proposed by the potential PET-MAD (PET-MAD-S 1.6, learned from r²SCAN without spin), with D3(BJ) added. For binding, the whole precursor was dropped on the layer from up to 32 starts, and the lowest were briefly annealed with the layer. A reaction's own start counts as bound too, unless the potential's way in to it has a hump that would hinder it. A lower start behind such a hump is noted, or listed as a reaction if it binds by over 1.8 eV. Each search's energies count from the lowest, in DFT, of a few forms of the layer alone, among them any lower one that it had itself made. These reactions were searched, unless a note says otherwise: the sort that is fastest on the clean face and up to two others, at the roomiest places that the layer leaves, and the likeliest of a few sorts of attack on the inhibitor. For each, the precursor was lowered into the layer from up to 32 starts, held with its bonds half made, and annealed. The lowest structures were climbed to saddles, or scanned along those bonds. Where the top was low, the precursor was also drawn back out by stages, to look for a higher point on its way in. DFT then converged the best path's top and its products, but didn't follow the path between them. A saddle has a negative curvature in DFT along the reacting bonds, and may have soft unstable motions besides. Where none was reached, the top is a structure that springs held, without the springs' energy, which can lie above or below the true saddle. Where the way in has a top too, the values are for the one whose free energy at 500 K is estimated to be higher, and each rate takes whichever is higher by its own method and temperature. A second learned potential also annealed some of the best structures, and its structure is used where DFT found that clearly lower. A lower pose or path, or another reaction altogether, may exist.", "warnings": "The optimiser's points go through the program's interface for dynamics, which can warn of a trajectory's energy whenever the search jumps to an unrelated structure. A real change of electronic state at a given structure shows against its single point, and is then listed as a doubt.", "states": "All of these are r²SCAN+rVV10's, unless a key names another method. An atom's number is its place in the cell, and a bonded neighbour is any atom within about 1.3 times the sum of the covalent radii, which at a saddle can be a mere contact. Energies count from the surface before the step, with any arriving gas far away. The dipole is the whole cell's, and is positive where its positive end is on top. The room above a site is the mean distance to the inhibitors' nearest heavy atom from points 1.5, 3 and 4.5 Å above it, each counted up to 6 Å. Positions are those of the precursor and the atoms that hold it, with the vacuum along +z.", "rates": "Rates are by transition-state theory, from each named method's energies on r²SCAN+rVV10's structures, with a value for each temperature. The spread is the range of the methods' logarithms. rev-vdW-DF2 and optB88-vdW are close kin, so their agreement shows little. Gases are ideal, with their translation, rigid rotation, symmetry number and spin. Vibrations from the clean face are r²SCAN+rVV10's harmonic ones for the same sort of state without the inhibitor, so they leave out any entropy that crowding takes. Estimated vibrations come from a rule of ours, which turns a gas's rigid motions into soft vibrations and is fitted to calculated ones, so their prefactors are only typical ones. On 919 calculated states, most of them outside that fit, it misses the free energy's thermal part by 12% on average (about 13-fold in a rate at 280 °C), and by far more with bulky ligands, so it's shifted to match a like calculated state where there is one. Every site is taken to cover 0.2 nm², to match the calculated one, to ignore its neighbours and to trap each molecule that strikes it while it's empty. Desorption follows from that by detailed balance. “At once” marks a constant over kT/h, about 10¹³ s⁻¹, where this theory fails and no spread is given. A reaction's rate is how fast an unreacted site is converted for good, if that were its only reaction. A product can fall back until its by-product leaves, or until a further step uses it up, which is assumed to take a second. Only the time that a site spends unreacted is counted, so a rate can exceed that step's. The rate includes the wait for a molecule, so it can't exceed the collisions, and methods that all reach that limit may still differ on the barrier. Tunnelling, other conformers and a weakly bound molecule's free gliding are left out, so the spread isn't the whole error. These are single steps on an ideal face, and not rates of growth."}, "known_errors": ["A second check judged r²SCAN+rVV10's mean errors by pass marks that we fixed beforehand. Its measurements are mostly of small molecules, and its desorptions mostly of weakly bound ones, near 200 K. The 55 free-energy barriers to desorption from metals were 22% off, mostly too high, which passes, but is no better than guessing one value for all (rev-vdW-DF2 was 30% off, mostly too low, and misses). Without Au and Ag r²SCAN+rVV10's error is 32%, which would miss. The 31 on bare oxides and graphite were 18% off, which passes (rev-vdW-DF2 was 29% off, and misses). The 20 prefactors of desorption were 1.5 decades off, mostly too high, which only just passes, but is no better than guessing one value for all. The 16 free-energy barriers to a first reaction on metals were 26% off, mostly too low, which misses (rev-vdW-DF2 was 26% off, mostly too low, and misses). The 14 free-energy barriers to a layer's decomposition on metals were 51% off, mostly too high, which misses, and is no better than guessing one value for all (rev-vdW-DF2 was 50% off, and misses). The worst was four times too high, in a perfect layer that left its fragments no free site, and 3 more layers gave no value. The 10 chances that a precursor reacts at a collision were 4.2 decades off, too high in 8, which misses, and is no better than guessing one value for all (rev-vdW-DF2 was 4.0 decades off, too high in 8, and misses). About half of those references are our estimates from the dose that saturates a face, whereas the calculation is for its best site. The 12 chances that H₂ or CH₄ reacts at a collision with a metal were 1.6 decades off, too high in 12, which passes (rev-vdW-DF2 was 1.0 decades off, too high in 10, and passes). The 43 full layers' densities were 27% off, which misses. On metals the outcome was right for 42 of 43 molecules that react on heating, and 18 of 27 that leave whole, which misses. Another 5 of its slowest cases hadn't ended. No rate was checked for a precursor of Mo, Ru or Hf, on a native oxide, or for any precursor on a layer.", "The layer is one packing in a small periodic cell, on an ideal slab, and a missing molecule repeats in every cell. A real layer has a range of gaps, and boundaries and dirt, and can spread aside to make room. A co-reactant can also change it, as by hydrolysing a silane's remaining ligands. So these numbers don't say whether a real film grows. No barrier in a layer has been checked against a measurement.", "Forty cases on layers were searched again, from another seed and with twice the effort. In r²SCAN+rVV10, 76 bound states moved by 0.06 eV on average (5% of the binding), and three were lower by 0.2 to 0.9 eV. 126 reactions' tops moved by 0.15 eV (13% of their mean distance from the gas's level): 12 were lower by 0.2 to 1.3 eV, and 14 higher by 0.2 to 1.0. Both searches share their potentials and their rules for sites, and can miss the same path.", "Outside the rates, energies are electronic ones, extrapolated to no smearing, with no zero-point, thermal or entropy terms and no spin–orbit coupling. They hold for this slab and coverage, and the slab's size wasn't varied for this case.", "These are calculated steps on ideal slabs, and no forecast of whether or where a film grows, even where the methods agree. A rule that we built on such steps called 22 of 50 published cases of selective deposition rightly (44%), where always saying “no selectivity” gets 25."], "on_the_layer_with_one_molecule_missing": {"the_layer_alone": {"room_above_the_roomiest_site_Å": 2.7, "work_function_eV": 4.27, "dipole_e_Å": 0.55}, "binding": {"doubts": ["Some of these results are doubtful; see the notes after them."], "value": {"quantity": "adsorption energy of the whole precursor, which is negative where it binds", "eV": {"r²SCAN+rVV10": -2.21, "optB88-vdW": -2.13, "rev-vdW-DF2": -1.85}, "agreement": "The slab's 3 methods with dispersion agree on the sign, and span 0.36 eV, or 16% of r²SCAN+rVV10's value."}, "held_by": "bonding of its Hf to an inhibitor's O and bonding of its Cl to the face's Cu", "shortest_distances_Å": {"its Cl to the face's Cu": 2.43, "its Hf to an inhibitor's O": 2.1}, "height_of_its_Hf_above_the_undisturbed_layer's_highest_heavy_atom_Å": 0.2, "bader_charge_of_the_bound_molecule_e": 0.02, "notes_on_the_results": {"doubts": ["The search met a form of the layer that lies 0.38 eV below the one that it was given, and its energies count from that.", "The search moved inhibitors by up to 2.4 Å across the face, and the energies include that. No barrier to those moves was calculated, so the layer may block more than this shows."]}}, "reactions": [{"sort": "scission of its Hf–Cl bond", "equation": "HfCl₄ → HfCl₃* + Cl*", "outcome": "Its products didn't keep their bonds as DFT relaxed them."}], "not_searched": ["No further reaction was searched, since in the learned potential the precursor reacts freely with the face itself."], "rates": {"celsius": [150, 250, 350], "gas_pressure_Pa": 10, "log10_collisions_with_a_site_per_second": [4.2, 4.1, 4.1], "the_whole_molecule": {"vibrations": "estimated", "entropy_of_adsorption_J_per_mol_K_at_250_C_and_1_bar": -171, "desorption": {"log10_prefactor_per_second_at_250_C": 16.8, "arrhenius_activation_energy_eV_at_250_C": {"r²SCAN+rVV10": 2.15, "rev-vdW-DF2": 1.79, "optB88-vdW": 2.06}, "log10_rate_constant_per_second": {"r²SCAN+rVV10": [-8.8, -3.9, -0.6], "rev-vdW-DF2": [-4.5, -0.4, 2.4], "optB88-vdW": [-7.7, -3.0, 0.1], "spread": [4.3, 3.5, 3.0]}}, "log10_share_of_sites_taken_if_it_did_not_react": {"r²SCAN+rVV10": [0.0, 0.0, 0.0], "rev-vdW-DF2": [0.0, 0.0, 0.0], "optB88-vdW": [0.0, 0.0, 0.0], "spread": [0.0, 0.0, 0.0]}}}, "notes_on_the_results": {"doubts": ["No reaction with lasting products was found, which doesn't show that there is none."]}}, "run_times": ["annealing of the layer with the learned potential PET-MAD and D3(BJ), 2 runs (164 to 172 atoms): 734 to 1,054 s each on 16 vCPUs (AMD EPYC).", "search for the precursor's poses on the layer with the learned potential PET-MAD and D3(BJ), 2 runs (169 to 177 atoms): 746 to 772 s each on 16 vCPUs (AMD EPYC).", "search for the precursor's reaction in the layer with the learned potential PET-MAD and D3(BJ), 3 runs (169 to 177 atoms): 2,340 to 4,111 s each on 16 vCPUs (AMD EPYC).", "r²SCAN+rVV10 relaxation of a molecule in the DFT code, with the learned potential PET-MAD choosing the steps (5 atoms): 19 s on 8 vCPUs (AMD EPYC).", "r²SCAN+rVV10 single point of a molecule in the DFT code, with a search for lower electronic states (5 atoms): 35 s on 8 vCPUs (AMD EPYC).", "r²SCAN+rVV10 relaxation, with the learned potential PET-MAD choosing the steps, 16 runs (164 to 177 atoms): 80 to 2,562 s each on 16 vCPUs (AMD EPYC, Intel Xeon).", "anneals by molecular dynamics, and relaxations with a learned potential, and not DFT, 8 runs (169 to 177 atoms): 70 to 217 s each on one shared H100.", "a run of the DFT code that needed more memory, 24 runs (169 to 177 atoms): 369 to 4,584 s each on 16 vCPUs (AMD EPYC, Intel Xeon).", "r²SCAN+rVV10 single point, with a search for lower electronic states, 6 runs (177 atoms): 983 to 4,420 s each on 32 vCPUs (AMD EPYC, Intel Xeon).", "r²SCAN+rVV10 single point, with a search for lower electronic states, 5 runs (164 to 172 atoms): 889 to 7,357 s each on 16 vCPUs (AMD EPYC, Intel Xeon).", "r²SCAN+rVV10 search for a saddle in the DFT code, with the learned potential PET-MAD choosing the steps, 4 runs (177 atoms): 1,145 to 7,656 s each on 16 vCPUs (AMD EPYC, Intel Xeon).", "r²SCAN+rVV10 held relaxation, with the learned potential PET-MAD choosing the steps, 3 runs (169 to 177 atoms): 174 to 742 s each on 16 vCPUs (AMD EPYC, Intel Xeon).", "rev-vdW-DF2 single point, with a search for lower electronic states, 2 runs (164 to 172 atoms): 793 to 917 s each on 16 vCPUs (Intel Xeon).", "optB88-vdW single point, with a search for lower electronic states, 2 runs (164 to 172 atoms): 718 to 2,538 s each on 16 vCPUs (AMD EPYC, Intel Xeon).", "rev-vdW-DF2 single point of a molecule in the DFT code, with a search for lower electronic states (5 atoms): 25 s on 8 vCPUs (AMD EPYC).", "optB88-vdW single point of a molecule in the DFT code, with a search for lower electronic states (5 atoms): 25 s on 8 vCPUs (AMD EPYC).", "rev-vdW-DF2 single point, with a search for lower electronic states, 9 runs (169 to 177 atoms): 472 to 1,775 s each on 32 vCPUs (AMD EPYC, Intel Xeon).", "optB88-vdW single point, with a search for lower electronic states, 9 runs (169 to 177 atoms): 484 to 1,650 s each on 32 vCPUs (AMD EPYC, Intel Xeon)."]}